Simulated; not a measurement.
{"formula": "Cs3InO3", "space_group": "C2/m", "property": "electric field gradients and quadrupole couplings", "method": {"name": "r²SCAN+rVV10", "program": "dft", "known_error": "In our tests on 74 crystals, 83 quadrupole couplings of various elements lay typically 10% from the measured ones, and within 25% four times in five, though small ones can be far off."}, "notes": ["The gradients are for atoms at rest. Vzz is the tensor's principal value of largest size. A coupling is the size of eQVzz/h, for the isotope's tabulated quadrupole moment Q (Stone, IAEA, INDC(NDS)-0833, 2021). A site's number counts its element's sites in the structure's order.", "Spin–orbit coupling is left out, which can move the gradients at and beside In. In our tests it moved some heavy elements' by next to nothing, and Bi's in Bi₂Se₃ by over half.", "The remaining notes are on the crystal's structure and ground state.", "The gap in r²SCAN+rVV10 is typically 20 to 30% too narrow, by our tests."], "caution": "The crystal's structure or ground state is in some doubt; see the notes after the results.", "values": {"sites": {"Cs1": {"Vzz_1e21_V_per_m2": 0.71, "asymmetry": 0.76, "isotope": "133Cs", "quadrupole_coupling_size_MHz": 0.059, "highest_NQR_line_MHz": 0.012}, "Cs2": {"Vzz_1e21_V_per_m2": -7.04, "asymmetry": 0.69, "isotope": "133Cs", "quadrupole_coupling_size_MHz": 0.584, "highest_NQR_line_MHz": 0.119}, "Cs3": {"Vzz_1e21_V_per_m2": -15.6, "asymmetry": 0.24, "isotope": "133Cs", "quadrupole_coupling_size_MHz": 1.29, "highest_NQR_line_MHz": 0.276}, "In": {"Vzz_1e21_V_per_m2": 15.0, "asymmetry": 0.13, "Vzz_axis": "at 89° to its shortest bond (to O)", "isotope": "115In", "quadrupole_coupling_size_MHz": 281, "highest_NQR_line_MHz": 46.7}, "O1": {"Vzz_1e21_V_per_m2": 5.42, "asymmetry": 0.66, "isotope": "17O", "quadrupole_coupling_size_MHz": 3.35, "highest_NQR_line_MHz": 0.939}, "O2": {"Vzz_1e21_V_per_m2": 7.36, "asymmetry": 0.17, "isotope": "17O", "quadrupole_coupling_size_MHz": 4.56, "highest_NQR_line_MHz": 1.36}}}, "structure": {"cell": {"a": 7.877, "b": 12.226, "c": 7.329, "beta": 102.77}, "sites": [["Cs", "4g", 0, 0.1984, 0], ["Cs", "4h", 0, 0.2621, 0.5], ["Cs", "4i", 0.3655, 0, 0.1558], ["In", "4i", 0.1712, 0, 0.6514], ["O", "4i", 0.0996, 0, 0.3537], ["O", "8j", 0.2063, 0.3622, 0.2288]], "relaxed_in": "r²SCAN+rVV10", "starting_structure": "a calculated one from the Open Quantum Materials Database"}, "ground_state": {"method": "r²SCAN+rVV10", "program": "dft", "energy_above_hull_meV_per_atom": 8, "magnetic_order": "none"}, "notes_on_the_results": {"notes": ["By Löwdin's projections, In's p orbital along the axis of Vzz holds 0.40 electrons, and the two across it 0.44 each on average. These counts move charge from anions to cations, so they compare only between sites with like neighbours, and to about 0.03 electron. In our tests an imbalance of under 0.2 electron followed the gradient poorly.", "The remaining notes are on the crystal's structure and ground state.", "The crystal lies 8 meV per atom above another structure of this formula, one from the Materials Project in space group P2_1/c."]}, "run_times": {"this_property": ["r²SCAN+rVV10 single point with electric field gradients (14 atoms, 5×5×5 k-mesh): 5 s on 16 vCPUs (AMD EPYC).", "r²SCAN+rVV10 single point (14 atoms, 5×5×5 k-mesh): 7 s on 16 vCPUs (AMD EPYC).", "Together these used 3.2 vCPU-minutes."]}}